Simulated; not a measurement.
{"formula": "Fr2Zn3F8", "space_group": "C2/m", "property": "orbital make-up of the electronic states", "method": {"name": "r²SCAN, with Löwdin's projections of the states", "program": "our DFT code", "known_error": "In our tests on 61 crystals, our DFT code and VASP agreed within 0.05 eV on a centre and 1 point on a share nine times in ten, but another choice of orbitals often changes a share by 10 to 60% of itself, and typically moves a centre by 0.1 eV, or by 0.3 for an early metal's d and 0.7 for a metal's p."}, "notes": ["Our DFT code projects the states on free atoms' orbitals, made orthogonal by Löwdin's method, and our own script averages over energy, so counts and shares are approximate.", "A shell's centre is the mean energy of the middle 80% of its filled states, over all its element's atoms, and its marks are the means around their 10% and 90% points. Its count includes its share of the bonds, so a formally empty shell has one too.", "What a shell has below the lowest energy that is counted, as in the 2s bands of N, O and F, is left out, so its count can be short.", "In our tests against measurement (in arXiv:1505.05245 and arXiv:2007.11150), r²SCAN put the d states of Zn and Cd 1.6 to 3.2 eV too high.", "Energies are from the valence-band top, and states are counted down to −12 eV, or −17 for Zn 3d. A shell may have gaps between its marks, so its centre is a mean and needn't be a level. Weight in a distant band can pull a mark far out, and the centre too.", "The shares of the highest filled and the lowest empty state are means over any states that are degenerate with them. Those within 0.3 eV can differ, since a flatter band nearby can outweigh that state.", "The values leave out spin–orbit coupling.", "The remaining notes are on the crystal's structure and ground state.", "Nearly all the compounds of Fr from which the hull is built are copies of like elements' compounds, so a missing competing phase is likelier than usual.", "The gap of a halide in r²SCAN is typically 25 to 35% too narrow, by our tests."], "caution": "Some of these results are doubtful; see the notes after them.", "values": {"filled_shells": {"Zn 3d": {"electrons_per_atom": 10.0, "centre_eV": -2.99, "lower_mark_eV": -4.4, "upper_mark_eV": -0.8}, "F 2p": {"electrons_per_atom": 5.8, "centre_eV": -2.38, "lower_mark_eV": -4.5, "upper_mark_eV": -0.6}}, "shares_within_0.3_eV_of_the_valence_band_top_percent": {"F 2p": 61, "Zn 3d": 37, "the rest": 2}, "shares_within_0.3_eV_of_the_conduction_band_bottom_percent": {"F 2p": 3, "the rest": 96}, "shares_of_the_highest_filled_state_percent": {"F 2p": 61, "Zn 3d": 38, "the rest": 1}, "shares_of_the_lowest_empty_state_percent": {"F 2p": 2, "the rest": 98}}, "structure": {"cell": {"a": 14.215, "b": 6.395, "c": 5.462, "beta": 108.36}, "sites": [["Fr", "4i", 0.2763, 0, 0.8128], ["Zn", "2a", 0, 0, 0], ["Zn", "4h", 0, 0.2571, 0.5], ["F", "4i", 0.0799, 0, 0.3957], ["F", "4i", 0.409, 0, 0.5093], ["F", "8j", 0.0758, 0.2153, 0.871]], "relaxed_in": "r²SCAN", "starting_structure": "a guess, made by putting other elements into another crystal's structure, with its cell estimated from like compounds, by learned potentials and a fit to DFT's volumes"}, "ground_state": {"method": "r²SCAN", "program": "our DFT code", "energy_above_hull_meV_per_atom": 36, "magnetic_order": "none"}, "notes_on_the_results": {"notes": ["The rest of the states lies in shells that aren't named, such as most elements' outer s, or in no orbital, as between the atoms. At the conduction-band bottom it is so large that the named shells are a poor description. Most metals' empty p shells aren't projected on, so their neighbours' counts and shares take in part of that weight."]}, "run_times": {"this_property": ["Our DFT code, r²SCAN single point with density of states (13 atoms, 5×5×5 k-mesh, 1,100-point k-mesh for the density of states): 97 s on 16 vCPUs (Intel Xeon)."]}}